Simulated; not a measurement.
{"formula": "NaSrMnBr5", "space_group": "C2/c", "property": "band gap", "method": {"name": "HSE06, without phonons or spin–orbit coupling", "program": "dft"}, "notes": ["Whether the gap is direct is judged in the zone of the magnetic cell, which is twice as large as the crystal's primitive cell and folds its bands.", "Excitations within a partly filled d shell can absorb light far below this gap.", "The remaining notes are on the crystal's structure and ground state.", "r²SCAN+U+rVV10 can choose the wrong magnetic order, or give one to a crystal that really has none."], "caution": "The crystal's structure or ground state is in some doubt; see the notes after the results.", "values": {"band_gap_eV": 4.91, "gap_type": "direct", "least_direct_gap_eV": 4.91, "sizes_of_the_largest_moments_within_atomic_spheres_μB": {"Mn": 4.43}}, "structure": {"cell": {"a": 9.459, "b": 12.219, "c": 10.404, "beta": 113.92}, "sites": [["Na", "4e", 0, 0.3547, 0.25], ["Sr", "4a", 0, 0, 0], ["Mn", "4e", 0, 0.6767, 0.25], ["Br", "4e", 0, 0.1169, 0.25], ["Br", "8f", 0.1559, 0.2037, 0.6609], ["Br", "8f", 0.1607, 0.4512, 0.9443]], "relaxed_in": "r²SCAN+U+rVV10 (U = 1.7 eV on Mn)", "starting_structure": "a calculated one from the Alexandria database"}, "ground_state": {"method": "r²SCAN+U+rVV10", "program": "dft", "energy_above_hull_meV_per_atom": 101, "band_gap_eV": 4.25, "magnetic_order": "antiferromagnetic", "kind_of_order_is_decided_in_this_method": false}, "notes_on_the_results": {"notes": ["The remaining notes are on the crystal's structure and ground state.", "The magnetic order is undecided, since the lowest states are too close to rank with confidence.", "The gap depends on the order: in r²SCAN+U+rVV10 and on the same k-points, another state, with a net moment of 5.0 μB per formula unit, has a gap that is 0.18 eV narrower."], "on_the_method": {"known_error": "We have no test on such salts of divalent manganese, and in our tests on ten ionic halides without moments, to which it gave 4 to 6 eV, HSE06 was 1.1 to 2.6 eV narrower than the measured band gap."}}, "run_times": {"this_property": ["HSE06 single point with band energies (32 atoms, 6 k-points, bands at 6 k-points, spin-polarised): 95 s on 32 vCPUs (AMD EPYC)."]}}